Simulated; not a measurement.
{"series": "On fluorinated bixbyite In₂O₃(111), with 3.4 F per nm², Si(CH₃)₃L hands one L to one In atom, and leaves with one of the surface's halogen atoms", "what_changes": "the ligand L", "about": "These values are gathered from the members' own records, and the series may have further members that aren't given here. A pair of members is compared in the methods that have both. The methods disagree on it if two put it in opposite orders, each by more than any stated margin, and it's otherwise too close to tell if one is within that margin. Signs are counted likewise. A percentage is null where the mean size is within the margin. Agreement between methods doesn't show that they're right.", "quantities": [{"quantity": "the barrier from the lowest earlier minimum on the surface to the saddle, in eV", "methods_and_checks": ["A model of a step in thermal atomic layer etching. Materials and reagents are varied systematically, so this pair needn't be a known or workable etch. A star marks what is bound to the surface. Each gas is the one written molecule, though some would condense or form dimers, as those of Al and Ga do strongly. Plane-wave PAW DFT on slabs in the DFT code, with no zero-point terms. A learned potential proposed the structures, r²SCAN+rVV10 converged them, and any other method is a single point on those. This sort missed our check against the temperatures at which chlorosilanes begin to exchange Cl for F on fluoride powders, which tests only an order. Over 14 cases, the path's highest point over the free reagent in r²SCAN+rVV10 put 16 of 22 like pairs (73%) in the measured order, where the mark was 75% and chance gives 50%. No other reagent or sort of surface was tested. Si(CH₃)₄, which doesn't react, lay above SiCl₄ on 5 of the 5 fluorides that have both values, where the mark was 5 of 6. No single step's measured barrier was found. RPBE has no dispersion term, so can put a state that dispersion binds, as it does a large adsorbed molecule, far too high. The methods' agreement is therefore also counted without it. A search with twice the effort and another seed led DFT to a highest saddle or a product over 0.1 eV lower in 8 of 28 repeated cases (by up to 1.19 eV), and to another sort of outcome in 3. On bare oxides alone, it found a lower one in 4 of 7. "], "members": [{"member": "CH₃", "note": "F* + Si(CH₃)₄ → CH₃* + SiF(CH₃)₃. Si goes to a bridging F of the same In atom. Its own record lists a doubt. It counts from the gas bound at another site.", "r²SCAN+rVV10": 1.95, "HSE06-D3(BJ)": 1.96, "rev-vdW-DF2": 1.79, "RPBE": 2.08, "ωB97M-V": 1.89}, {"member": "NMe₂", "note": "F* + Si(CH₃)₃(NMe₂) → NMe₂* + SiF(CH₃)₃. NMe₂ is dimethylamide. Si goes to a bridging F of the same In atom. No path was converged up to one of its minima, so a higher saddle may lie there. Its own record lists a doubt. It counts from the gas bound at another site.", "r²SCAN+rVV10": 2.1, "HSE06-D3(BJ)": 2.11, "rev-vdW-DF2": 2.03, "RPBE": 2.19}], "agreement": {"margin": 0.03, "all methods but RPBE": {"on_each_member's_sign": {"agree": 2, "disagree": 0}, "on_each_pair's_order": {"agree": 1, "disagree": 0}}, "all methods": {"on_each_member's_sign": {"agree": 2, "disagree": 0}, "on_each_pair's_order": {"agree": 1, "disagree": 0}}, "HSE06-D3(BJ) against r²SCAN+rVV10": {"on_each_member's_sign": {"agree": 2, "disagree": 0}, "on_each_pair's_order": {"agree": 1, "disagree": 0}, "mean_difference": 0.01, "mean_absolute_difference_as_percent_of_the_mean_size": 0.5, "mean_absolute_difference_in_changes_between_members_as_percent_of_their_mean_size": 0.0}, "rev-vdW-DF2 against r²SCAN+rVV10": {"on_each_member's_sign": {"agree": 2, "disagree": 0}, "on_each_pair's_order": {"agree": 1, "disagree": 0}, "mean_difference": -0.115, "mean_absolute_difference_as_percent_of_the_mean_size": 5.7, "mean_absolute_difference_in_changes_between_members_as_percent_of_their_mean_size": 60.0}, "RPBE against r²SCAN+rVV10": {"on_each_member's_sign": {"agree": 2, "disagree": 0}, "on_each_pair's_order": {"agree": 1, "disagree": 0}, "mean_difference": 0.11, "mean_absolute_difference_as_percent_of_the_mean_size": 5.4, "mean_absolute_difference_in_changes_between_members_as_percent_of_their_mean_size": 26.7}}}, {"quantity": "the largest rise on the whole way from the reactants to the products, any desorption included, in eV", "methods_and_checks": ["A model of a step in thermal atomic layer etching. Materials and reagents are varied systematically, so this pair needn't be a known or workable etch. A star marks what is bound to the surface. Each gas is the one written molecule, though some would condense or form dimers, as those of Al and Ga do strongly. Plane-wave PAW DFT on slabs in the DFT code, with no zero-point terms. A learned potential proposed the structures, r²SCAN+rVV10 converged them, and any other method is a single point on those. This sort missed our check against the temperatures at which chlorosilanes begin to exchange Cl for F on fluoride powders, which tests only an order. Over 14 cases, the path's highest point over the free reagent in r²SCAN+rVV10 put 16 of 22 like pairs (73%) in the measured order, where the mark was 75% and chance gives 50%. No other reagent or sort of surface was tested. Si(CH₃)₄, which doesn't react, lay above SiCl₄ on 5 of the 5 fluorides that have both values, where the mark was 5 of 6. No single step's measured barrier was found. RPBE has no dispersion term, so can put a state that dispersion binds, as it does a large adsorbed molecule, far too high. The methods' agreement is therefore also counted without it. A search with twice the effort and another seed led DFT to a highest saddle or a product over 0.1 eV lower in 8 of 28 repeated cases (by up to 1.19 eV), and to another sort of outcome in 3. On bare oxides alone, it found a lower one in 4 of 7. "], "members": [{"member": "CH₃", "note": "F* + Si(CH₃)₄ → CH₃* + SiF(CH₃)₃. Si goes to a bridging F of the same In atom. Its own record lists a doubt. It counts from the gas bound at another site.", "r²SCAN+rVV10": 1.95, "HSE06-D3(BJ)": 1.96, "rev-vdW-DF2": 1.79, "RPBE": 2.4, "ωB97M-V": 1.89}, {"member": "NMe₂", "note": "F* + Si(CH₃)₃(NMe₂) → NMe₂* + SiF(CH₃)₃. NMe₂ is dimethylamide. Si goes to a bridging F of the same In atom. No path was converged up to one of its minima, so a higher saddle may lie there. A rearrangement probably hides the desorption's cost, so it may be far too low. Its own record lists a doubt. It counts from the gas bound at another site.", "r²SCAN+rVV10": 2.1, "HSE06-D3(BJ)": 2.11, "rev-vdW-DF2": 2.03, "RPBE": 2.69}], "agreement": {"margin": 0.03, "all methods but RPBE": {"on_each_member's_sign": {"agree": 2, "disagree": 0}, "on_each_pair's_order": {"agree": 1, "disagree": 0}}, "all methods": {"on_each_member's_sign": {"agree": 2, "disagree": 0}, "on_each_pair's_order": {"agree": 1, "disagree": 0}}, "HSE06-D3(BJ) against r²SCAN+rVV10": {"on_each_member's_sign": {"agree": 2, "disagree": 0}, "on_each_pair's_order": {"agree": 1, "disagree": 0}, "mean_difference": 0.01, "mean_absolute_difference_as_percent_of_the_mean_size": 0.5, "mean_absolute_difference_in_changes_between_members_as_percent_of_their_mean_size": 0.0}, "rev-vdW-DF2 against r²SCAN+rVV10": {"on_each_member's_sign": {"agree": 2, "disagree": 0}, "on_each_pair's_order": {"agree": 1, "disagree": 0}, "mean_difference": -0.115, "mean_absolute_difference_as_percent_of_the_mean_size": 5.7, "mean_absolute_difference_in_changes_between_members_as_percent_of_their_mean_size": 60.0}, "RPBE against r²SCAN+rVV10": {"on_each_member's_sign": {"agree": 2, "disagree": 0}, "on_each_pair's_order": {"agree": 1, "disagree": 0}, "mean_difference": 0.52, "mean_absolute_difference_as_percent_of_the_mean_size": 25.7, "mean_absolute_difference_in_changes_between_members_as_percent_of_their_mean_size": 93.3}}}, {"quantity": "the saddle's energy from the gas, in eV", "methods_and_checks": ["A model of a step in thermal atomic layer etching. Materials and reagents are varied systematically, so this pair needn't be a known or workable etch. A star marks what is bound to the surface. Each gas is the one written molecule, though some would condense or form dimers, as those of Al and Ga do strongly. Plane-wave PAW DFT on slabs in the DFT code, with no zero-point terms. A learned potential proposed the structures, r²SCAN+rVV10 converged them, and any other method is a single point on those. This sort missed our check against the temperatures at which chlorosilanes begin to exchange Cl for F on fluoride powders, which tests only an order. Over 14 cases, the path's highest point over the free reagent in r²SCAN+rVV10 put 16 of 22 like pairs (73%) in the measured order, where the mark was 75% and chance gives 50%. No other reagent or sort of surface was tested. Si(CH₃)₄, which doesn't react, lay above SiCl₄ on 5 of the 5 fluorides that have both values, where the mark was 5 of 6. No single step's measured barrier was found. RPBE has no dispersion term, so can put a state that dispersion binds, as it does a large adsorbed molecule, far too high. The methods' agreement is therefore also counted without it. A search with twice the effort and another seed led DFT to a highest saddle or a product over 0.1 eV lower in 8 of 28 repeated cases (by up to 1.19 eV), and to another sort of outcome in 3. On bare oxides alone, it found a lower one in 4 of 7. "], "members": [{"member": "CH₃", "note": "F* + Si(CH₃)₄ → CH₃* + SiF(CH₃)₃. Si goes to a bridging F of the same In atom. Its own record lists a doubt.", "r²SCAN+rVV10": 1.25, "HSE06-D3(BJ)": 1.18, "rev-vdW-DF2": 1.28, "RPBE": 2.4, "ωB97M-V": 1.19}, {"member": "NMe₂", "note": "F* + Si(CH₃)₃(NMe₂) → NMe₂* + SiF(CH₃)₃. NMe₂ is dimethylamide. Si goes to a bridging F of the same In atom. No path was converged up to one of its minima, so a higher saddle may lie there. Its own record lists a doubt.", "r²SCAN+rVV10": 0.73, "HSE06-D3(BJ)": 0.75, "rev-vdW-DF2": 0.96, "RPBE": 2.69}], "agreement": {"margin": 0.03, "all methods but RPBE": {"on_each_member's_sign": {"agree": 2, "disagree": 0}, "on_each_pair's_order": {"agree": 1, "disagree": 0}}, "all methods": {"on_each_member's_sign": {"agree": 2, "disagree": 0}, "on_each_pair's_order": {"agree": 0, "disagree": 1}}, "HSE06-D3(BJ) against r²SCAN+rVV10": {"on_each_member's_sign": {"agree": 2, "disagree": 0}, "on_each_pair's_order": {"agree": 1, "disagree": 0}, "mean_difference": -0.025, "mean_absolute_difference_as_percent_of_the_mean_size": 4.5, "mean_absolute_difference_in_changes_between_members_as_percent_of_their_mean_size": 17.3}, "rev-vdW-DF2 against r²SCAN+rVV10": {"on_each_member's_sign": {"agree": 2, "disagree": 0}, "on_each_pair's_order": {"agree": 1, "disagree": 0}, "mean_difference": 0.13, "mean_absolute_difference_as_percent_of_the_mean_size": 13.1, "mean_absolute_difference_in_changes_between_members_as_percent_of_their_mean_size": 38.5}, "RPBE against r²SCAN+rVV10": {"on_each_member's_sign": {"agree": 2, "disagree": 0}, "on_each_pair's_order": {"agree": 0, "disagree": 1}, "mean_difference": 1.55, "mean_absolute_difference_as_percent_of_the_mean_size": 157.1, "mean_absolute_difference_in_changes_between_members_as_percent_of_their_mean_size": 155.8}}}, {"quantity": "the adsorption energy, in eV", "methods_and_checks": ["A model of a step in thermal atomic layer etching. Materials and reagents are varied systematically, so this pair needn't be a known or workable etch. A star marks what is bound to the surface. Each gas is the one written molecule, though some would condense or form dimers, as those of Al and Ga do strongly. Plane-wave PAW DFT on slabs in the DFT code, with no zero-point terms. A learned potential proposed the structures, r²SCAN+rVV10 converged them, and any other method is a single point on those. This sort missed our check against the temperatures at which chlorosilanes begin to exchange Cl for F on fluoride powders, which tests only an order. Over 14 cases, the path's highest point over the free reagent in r²SCAN+rVV10 put 16 of 22 like pairs (73%) in the measured order, where the mark was 75% and chance gives 50%. No other reagent or sort of surface was tested. Si(CH₃)₄, which doesn't react, lay above SiCl₄ on 5 of the 5 fluorides that have both values, where the mark was 5 of 6. No single step's measured barrier was found. RPBE has no dispersion term, so can put a state that dispersion binds, as it does a large adsorbed molecule, far too high. The methods' agreement is therefore also counted without it. A search with twice the effort and another seed led DFT to a highest saddle or a product over 0.1 eV lower in 8 of 28 repeated cases (by up to 1.19 eV), and to another sort of outcome in 3. On bare oxides alone, it found a lower one in 4 of 7. "], "members": [{"member": "CH₃", "note": "F* + Si(CH₃)₄ → CH₃* + SiF(CH₃)₃. Its own record lists a doubt.", "r²SCAN+rVV10": -0.7, "HSE06-D3(BJ)": -0.78, "rev-vdW-DF2": -0.51, "RPBE": 0.32, "ωB97M-V": -0.71}, {"member": "NMe₂", "note": "F* + Si(CH₃)₃(NMe₂) → NMe₂* + SiF(CH₃)₃. NMe₂ is dimethylamide. Its own record lists a doubt.", "r²SCAN+rVV10": -1.37, "HSE06-D3(BJ)": -1.36, "rev-vdW-DF2": -1.06, "RPBE": 0.5}], "agreement": {"margin": 0.03, "all methods but RPBE": {"on_each_member's_sign": {"agree": 2, "disagree": 0}, "on_each_pair's_order": {"agree": 1, "disagree": 0}}, "all methods": {"on_each_member's_sign": {"agree": 0, "disagree": 2}, "on_each_pair's_order": {"agree": 0, "disagree": 1}}, "HSE06-D3(BJ) against r²SCAN+rVV10": {"on_each_member's_sign": {"agree": 2, "disagree": 0}, "on_each_pair's_order": {"agree": 1, "disagree": 0}, "mean_difference": -0.035, "mean_absolute_difference_as_percent_of_the_mean_size": 4.3, "mean_absolute_difference_in_changes_between_members_as_percent_of_their_mean_size": 13.4}, "rev-vdW-DF2 against r²SCAN+rVV10": {"on_each_member's_sign": {"agree": 2, "disagree": 0}, "on_each_pair's_order": {"agree": 1, "disagree": 0}, "mean_difference": 0.25, "mean_absolute_difference_as_percent_of_the_mean_size": 24.2, "mean_absolute_difference_in_changes_between_members_as_percent_of_their_mean_size": 17.9}, "RPBE against r²SCAN+rVV10": {"on_each_member's_sign": {"agree": 0, "disagree": 2}, "on_each_pair's_order": {"agree": 0, "disagree": 1}, "mean_difference": 1.45, "mean_absolute_difference_as_percent_of_the_mean_size": 139.6, "mean_absolute_difference_in_changes_between_members_as_percent_of_their_mean_size": 126.9}}}, {"quantity": "the reaction energy, in eV", "methods_and_checks": ["A model of a step in thermal atomic layer etching. Materials and reagents are varied systematically, so this pair needn't be a known or workable etch. A star marks what is bound to the surface. Each gas is the one written molecule, though some would condense or form dimers, as those of Al and Ga do strongly. Plane-wave PAW DFT on slabs in the DFT code, with no zero-point terms. A learned potential proposed the structures, r²SCAN+rVV10 converged them, and any other method is a single point on those. This sort missed our check against the temperatures at which chlorosilanes begin to exchange Cl for F on fluoride powders, which tests only an order. Over 14 cases, the path's highest point over the free reagent in r²SCAN+rVV10 put 16 of 22 like pairs (73%) in the measured order, where the mark was 75% and chance gives 50%. No other reagent or sort of surface was tested. Si(CH₃)₄, which doesn't react, lay above SiCl₄ on 5 of the 5 fluorides that have both values, where the mark was 5 of 6. No single step's measured barrier was found. RPBE has no dispersion term, so can put a state that dispersion binds, as it does a large adsorbed molecule, far too high. The methods' agreement is therefore also counted without it. A search with twice the effort and another seed led DFT to a highest saddle or a product over 0.1 eV lower in 8 of 28 repeated cases (by up to 1.19 eV), and to another sort of outcome in 3. On bare oxides alone, it found a lower one in 4 of 7. "], "members": [{"member": "CH₃", "note": "F* + Si(CH₃)₄ → CH₃* + SiF(CH₃)₃. Its own record lists a doubt.", "r²SCAN+rVV10": 0.39, "HSE06-D3(BJ)": 0.29, "rev-vdW-DF2": 0.3, "RPBE": 0.45, "ωB97M-V": 0.34}, {"member": "NMe₂", "note": "F* + Si(CH₃)₃(NMe₂) → NMe₂* + SiF(CH₃)₃. NMe₂ is dimethylamide. The surface after is in the lowest form that was found with the ligand on that atom, and not the path's own. Its own record lists a doubt.", "r²SCAN+rVV10": -0.31, "rev-vdW-DF2": -0.31, "RPBE": 0.12, "HSE06-D3(BJ)": -0.37, "ωB97M-V": -0.3}], "agreement": {"margin": 0.03, "all methods but RPBE": {"on_each_member's_sign": {"agree": 2, "disagree": 0}, "on_each_pair's_order": {"agree": 1, "disagree": 0}}, "all methods": {"on_each_member's_sign": {"agree": 1, "disagree": 1}, "on_each_pair's_order": {"agree": 1, "disagree": 0}}, "HSE06-D3(BJ) against r²SCAN+rVV10": {"on_each_member's_sign": {"agree": 2, "disagree": 0}, "on_each_pair's_order": {"agree": 1, "disagree": 0}, "mean_difference": -0.08, "mean_absolute_difference_as_percent_of_the_mean_size": 22.9, "mean_absolute_difference_in_changes_between_members_as_percent_of_their_mean_size": 5.7}, "rev-vdW-DF2 against r²SCAN+rVV10": {"on_each_member's_sign": {"agree": 2, "disagree": 0}, "on_each_pair's_order": {"agree": 1, "disagree": 0}, "mean_difference": -0.045, "mean_absolute_difference_as_percent_of_the_mean_size": 12.9, "mean_absolute_difference_in_changes_between_members_as_percent_of_their_mean_size": 12.9}, "ωB97M-V against r²SCAN+rVV10": {"on_each_member's_sign": {"agree": 2, "disagree": 0}, "on_each_pair's_order": {"agree": 1, "disagree": 0}, "mean_difference": -0.02, "mean_absolute_difference_as_percent_of_the_mean_size": 8.6, "mean_absolute_difference_in_changes_between_members_as_percent_of_their_mean_size": 8.6}, "RPBE against r²SCAN+rVV10": {"on_each_member's_sign": {"agree": 1, "disagree": 1}, "on_each_pair's_order": {"agree": 1, "disagree": 0}, "mean_difference": 0.245, "mean_absolute_difference_as_percent_of_the_mean_size": 70.0, "mean_absolute_difference_in_changes_between_members_as_percent_of_their_mean_size": 52.9}}}]}